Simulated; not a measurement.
{"formula": "Hg4ZnTe5", "space_group": "R3m", "property": "lattice thermal conductivity", "of": {"temperature_K": 600}, "method": {"name": "the phonons' Boltzmann equation with three-phonon, four-phonon and isotope scattering but none by electrons, and wave-like tunnelling between branches, on forces from r²SCAN+rVV10", "program": "The DFT code, phono3py 4.13 and FourPhonon 1.3, with our own scripts for the force constants", "known_error": "In our tests near 300 K, some in PBEsol, crystals that were too anharmonic for this method or had imaginary modes came out at 0.3 to 4 times the measured value."}, "notes": ["Hg and Zn are ordered here on sites with like surroundings, over which a real sample may mix them at random. The conductivity is the ordered model's. Scattering by disorder is left out, so the disordered alloy's may be several times lower, above all where it mixes unlike masses.", "An element's sites are numbered in the order in which the structure lists them.", "The supercells' electrons are smeared by 0.2 eV, which weakens any anomaly that comes from the Fermi surface.", "Wavevectors q are in the reciprocal axes of the conventional cell.", "The values leave out spin–orbit coupling."], "caution": "Some of these results are doubtful; see the notes after them.", "structure": {"cell": {"a": 4.548, "c": 55.91}, "sites": [["Hg", "3a", 0, 0, 0], ["Hg", "3a", 0, 0, 0.1967], ["Hg", "3a", 0, 0, 0.4015], ["Hg", "3a", 0, 0, 0.5984], ["Zn", "3a", 0, 0, 0.7998], ["Te", "3a", 0, 0, 0.1462], ["Te", "3a", 0, 0, 0.3513], ["Te", "3a", 0, 0, 0.5482], ["Te", "3a", 0, 0, 0.7527], ["Te", "3a", 0, 0, 0.9497]], "relaxed_in": "r²SCAN+rVV10", "starting_structure": "a calculated one from the Materials Project"}, "values": {"conductivity_W_per_m_K": null}, "ground_state": {"method": "r²SCAN+rVV10", "program": "dft", "energy_above_hull_meV_per_atom": 14, "magnetic_order": "none"}, "notes_on_the_results": {"notes": ["The conductivity isn't settled, since in displacements as large as thermal motion's at 600 K the cubic forces are 37.3% of the harmonic ones, and we trust force constants of the lattice at rest only up to 30%. The fitted force constants give no imaginary phonon.", "Its phonons' widths are on average 28.0% of their frequencies, counting none as over 100%, where we trust this perturbation theory only up to 8%. Without four-phonon scattering, whose calculated rates are unsure once they are so high, the mean width would be 8.7%. The solution itself came to 0.32 W/(m K), as a mean over directions. That and the figures below may be far off, and count as no values. In our tests, crystals that were too anharmonic mostly came out at 0.4 to 0.9 times their measured conductivities, but CuI at 4 times. The force constants were fitted to the forces in 142 randomly displaced supercells, without the long-range forces of Born charges, which need a gap.", "By direction, the solution came to 0.35 W/(m K) in the plane of a and b, and 0.26 along c.", "In r²SCAN+rVV10 the crystal has no gap, or one of under 0.1 eV. Heat that electrons carry, which is most of a good metal's, is left out, and so is their scattering of phonons. In our test, InAs, InSb and black phosphorus, whose calculated gaps are under 0.1 eV, came within 13% of their measured conductivities. Cu, TiC and θ-TaN came within 15% of the lattice's part in published calculations that have that scattering, but W was 4 times as high. Al was about 2 to 3.5 times as high as published even without it. TiN, HfN, TaC and NbC, which were checked for their high values, were 4 to 9 times as high as published lattice parts.", "The heat capacity is 1.23 MJ/(m³ K). In displacements as large as classical thermal motion's, the cubic forces are 37% of the harmonic ones. The strongest bonds set that figure, which says little of a loosely held atom. Over all the modes, most of which carry little heat, the phonons' widths are on average 28.0% of their frequencies, and would be 8.7% without four-phonon scattering. Four-phonon collisions make 54% of the scattering of those that carry the heat.", "Half of the heat is carried by phonons below 37 cm⁻¹, and nine tenths below 75, in a spectrum that reaches 179 and whose widest gap runs from 158 to 168. Half is carried by free paths of over 2.7 nm, in modes that hold 1.8% of the heat capacity. Half is carried by phonons that are faster than 1.3 km/s, and half by those that live longer than 1.9 ps. These medians follow whichever modes still carry the heat, so more scattering can raise them.", "By frequency, in steps of 10 cm⁻¹ from zero, the shares of the heat are 14, 24, 10, 5, 8, 15, 9, 8 and 3%, with 4% above 90. By branch, counted from the lowest at each wavevector, the first 6 carry 19, 13, 4, 1, 1 and 2%, and the other 24 together 60%.", "These are the 8 modes with the largest shares of the heat on this mesh of 867 wavevectors, each with its number of equivalent wavevectors, its frequency, speed and lifetime, and their joint share: branch 1 at q = (1/17, 0, 0), ×6, 6 cm⁻¹, 1.3 km/s, 34 ps, 4.8%; branch 2 at q = (1/17, 0, 0), ×6, 7 cm⁻¹, 1.4 km/s, 26 ps, 4.1%; branch 1 at q = (1/17, 0, 1), ×6, 11 cm⁻¹, 1.4 km/s, 20 ps, 3.5%; branch 2 at q = (0, 1/17, 1), ×6, 12 cm⁻¹, 1.3 km/s, 21 ps, 2.9%; branch 3 at q = (1/17, 0, 0), ×6, 15 cm⁻¹, 2.9 km/s, 2.9 ps, 2.0%; branch 1 at q = (1/17, 1/17, 1), ×12, 13 cm⁻¹, 1.3 km/s, 8.0 ps, 1.6%; branch 1 at q = (2/17, 0, 0), ×6, 12 cm⁻¹, 1.3 km/s, 15 ps, 1.5%; branch 2 at q = (0, 0, 1), a wave that triples the cell, ×2, 7 cm⁻¹, 1.1 km/s, 31 ps, 1.5%. The modes nearest Γ also stand for the longer waves that the mesh misses, so their shares, and those of the lowest frequencies, depend on the mesh. The four-phonon rates are sampled at random, so the lifetime and share of a mode that is scattered mostly that way can be far off.", "It would be 167% higher without four-phonon scattering, the same with one isotope of each element, and the same by relaxation times, which treat every collision as resisting the flow. The rise without four-phonon scattering is more than those collisions' share suggests, partly since it rests on modes with little other scattering, which are sampled coarsely. Tunnelling between modes gives 46% of it, or 0.15 W/(m K), which is left out of the shares of the heat above. Our own correction for the longest sound waves, which phono3py's mesh samples poorly, gives 6% of the conductivity. In grains of 100 nm, whose walls scatter every phonon, it is 0.31 W/(m K), or 97% as much. Of the heat in those grains, tunnelling aside, half is carried below 42 cm⁻¹ and nine tenths below 76, and the lowest three branches carry 31%. With the bulk crystal's tunnelling, the conductivity within such a grain is 0.33 W/(m K) along a, 0.33 along b and 0.25 along c. Tunnelling isn't calculated again for the mean values without four-phonon scattering, with one isotope of each element and in grains, but is held at 0.15 W/(m K).", "By the fitted force constants, the lowest optical mode at Γ is 16 cm⁻¹, moving the atoms mostly perpendicular to c, with 66% of its kinetic energy on Hg (34% on Hg4 and 15% on Hg2) and 33% on Te (16% on Te5); and the lowest mode of the waves that double the cell, at q = (0, 1/2, 1), is 8 cm⁻¹, moving the atoms mostly perpendicular to c, with 77% of its kinetic energy on Hg (30% on Hg4 and 24% on Hg1) and 23% on Te. Under 40 cm⁻¹ the fit can be off by tens of cm⁻¹, and can hide a weak instability.", "At 600 K its phonons are strongly damped. Heat then also shifts their frequencies, which is left out, and can change the value by a third or more.", "Its harmonic spectrum, by frozen waves, leaves it unsettled whether any mode is imaginary.", "The remaining notes are on the crystal's structure and ground state.", "The ground state's bands, in r²SCAN+rVV10, touch or overlap only slightly, and that functional can close a real gap."]}, "run_times": {"this_property": ["Drawing of randomly displaced supercells: 2 s on 4 vCPUs (Intel Xeon).", "r²SCAN+rVV10 single point, 146 runs: from 22 s (30 atoms, 24 k-points) to 2.2 min (50 atoms, 24 k-points) on 16 vCPUs, summing to 2.1 h.", "phono3py and FourPhonon, phonon Boltzmann transport with three-phonon scattering and randomly sampled four-phonon processes, after a fit of force constants to given forces (10 atoms, 867 three-phonon q-points): 2.5 min on 16 vCPUs (Intel Xeon).", "Together these used 34 vCPU-hours."]}}